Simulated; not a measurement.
{"material": "Al₀.₃₁₂₅Ga₀.₆₈₇₅N/GaN on GaN(0001)", "family": "junctions of wurtzite nitrides and oxides", "design": {"substrate": "GaN", "face": "0001", "first": "Al0.3125Ga0.6875N", "second": "GaN"}, "junction": "Al₀.₃₁₂₅Ga₀.₆₈₇₅N/GaN on GaN(0001)", "substrate": "GaN", "face": "0001", "method": "VASP. Each layer is strained to the substrate's lattice and relaxed in r²SCAN+rVV10. Its band edges are HSE06's, plus the shift that spin–orbit coupling gives the valence edge in r²SCAN. A superlattice of the two, relaxed in r²SCAN, lines them up. An alloy's conduction edge is the centre of its lowest unfolded valley.", "check_against_measurements": {"summary": "Against ten measured wurtzite junctions, all with GaN or ZnO as one side, changes in the barrier for holes were worse than predicting none. That comes from ScAlN on GaN, which missed a second-hand value (Jin et al., 2020, as quoted by Lonergan et al., 2026) by 0.79 eV. Our DFT code gives the same barrier within 0.01, and the cause is unchecked. Scandium was left out of these rules after that was seen. The other nine missed by 0.07 on average, where their measured barriers average only 0.11 and none is over 0.25, so they miss the bar too. Of four barriers for electrons, two came out at about half the measured value, and one at over twice it. Larger barriers are unchecked, and the gaps weren't scored.", "properties": {"barrier for electrons": {"bar": "missed, with only four measured junctions against the six needed, which were 0.18 eV off on barriers that average 0.33", "least_change_taken_as_resolved": "0.35 eV"}, "barrier for holes": {"bar": "missed, with an error in a change of 0.25 eV, or 0.09 without one junction with scandium, where predicting no change has 0.17 and the bar is half of that", "least_change_taken_as_resolved": "0.35 eV"}}, "failed": {"barrier for holes, counting one junction with scandium, which was then left out of the family": "an error in a change of 0.25 eV, against a bar of 0.09 and 0.17 for predicting no change"}}, "limits": "The atoms are at rest and the interfaces abrupt. Each layer is taken as coherent and uniform, whether or not it could be grown so. This method's gaps are mostly too small, by up to about 0.3 eV in cubic III–V compounds, 0.5 in cubic II–VI ones and 0.9 in ZnO, so it can close a narrow gap that is really open. On this polar face the layers' polarisation gives them fields. The barriers are the steps at the interfaces, without those. An alloy's small cell can split its top valence bands without any strain, which lifts its valence edge. The small cell also mixes the valleys, so the conduction edge can lie 0.3 eV above the cell's lowest level, and is then uncertain by about 0.1. The line-up is the mean over two cuts of the alloy's cell, of which the first is shown.", "definition": "A barrier is the step in energy that a carrier meets in passing from the first layer into the second, as the mean of the superlattice's two interfaces. For electrons it is the second layer's conduction edge less the first's, and for holes the first layer's valence edge less the second's.", "barriers_eV": {"HSE06": {"electrons": -0.333, "holes": -0.239}, "HSE06 with spin–orbit coupling": {"electrons": -0.333, "holes": -0.239}}, "alignment_as_calculated": "of type I, with both carriers in the second layer, though its smaller barrier is near enough to zero for the method's error to change the type", "fields_along_0001_in_the_superlattices_layers_MV_per_cm": [1.3, -1.4], "first_layer": {"material": "Al0.3125Ga0.6875N", "cell": "one special quasirandom structure of 32 atoms", "unstrained_a_by_Vegards_law_A": 3.157, "mean_strain_in_plane_percent": 0.79, "strain_along_growth_axis_percent": -0.25, "mean_tensile_stress_in_plane_GPa": 3.8, "mean_bond_lengths_A": {"Al–N": 1.904, "Ga–N": 1.953}, "band_gap_eV": {"HSE06": 3.796, "HSE06 with spin–orbit coupling": 3.795}, "HSE06_valleys_above_conduction_edge_eV": {"Γ": [0.0], "U": [1.82, 1.82, 1.81], "K": [2.54], "M": [2.58, 2.58, 2.59]}, "r2SCAN_splitting_of_top_two_valence_bands_by_strain_and_the_cells_low_symmetry_eV": 0.028, "structure_before_relaxing": {"cell_A": [[6.364, 0.0, 0.0], [-3.182, 5.511, 0.0], [0.0, 0.0, 10.182]], "symbols": ["Al", "N", "Ga", "N", "Al", "N", "Ga", "N", "Al", "N", "Ga", "N", "Ga", "N", "Ga", "N", "Ga", "N", "Al", "N", "Ga", "N", "Ga", "N", "Al", "N", "Ga", "N", "Ga", "N", "Ga", "N"], "positions_A": [[0.0, 1.837, 1.273], [0.0, 1.837, 3.182], [1.591, 0.919, 3.818], [1.591, 0.919, 0.636], [0.0, 1.837, 6.364], [0.0, 1.837, 8.273], [1.591, 0.919, 8.909], [1.591, 0.919, 5.727], [-1.591, 4.593, 1.273], [-1.591, 4.593, 3.182], [0.0, 3.674, 3.818], [0.0, 3.674, 0.636], [-1.591, 4.593, 6.364], [-1.591, 4.593, 8.273], [0.0, 3.674, 8.909], [0.0, 3.674, 5.727], [3.182, 1.837, 1.273], [3.182, 1.837, 3.182], [4.773, 0.919, 3.818], [4.773, 0.919, 0.636], [3.182, 1.837, 6.364], [3.182, 1.837, 8.273], [4.773, 0.919, 8.909], [4.773, 0.919, 5.727], [1.591, 4.593, 1.273], [1.591, 4.593, 3.182], [3.182, 3.674, 3.818], [3.182, 3.674, 0.636], [1.591, 4.593, 6.364], [1.591, 4.593, 8.273], [3.182, 3.674, 8.909], [3.182, 3.674, 5.727]]}, "structure_after_relaxing": {"cell_A": [[6.364, 0.0, 0.0], [-3.182, 5.511, 0.0], [0.0, 0.0, 10.204]], "symbols": ["Al", "N", "Ga", "N", "Al", "N", "Ga", "N", "Al", "N", "Ga", "N", "Ga", "N", "Ga", "N", "Ga", "N", "Al", "N", "Ga", "N", "Ga", "N", "Al", "N", "Ga", "N", "Ga", "N", "Ga", "N"], "positions_A": [[-0.003, 1.836, 1.273], [-0.037, 1.817, 3.164], [1.582, 0.918, 3.806], [1.553, 0.902, 0.685], [-0.005, 1.835, 6.351], [-0.003, 1.839, 8.25], [1.581, 0.923, 8.928], [1.556, 0.937, 5.763], [-1.589, 4.593, 1.259], [-1.589, 4.595, 3.149], [-0.0, 3.672, 3.796], [0.002, 3.67, 0.707], [-1.587, 4.592, 6.366], [-1.588, 4.591, 8.317], [0.002, 3.665, 8.939], [0.001, 3.634, 5.753], [3.185, 1.833, 1.273], [3.216, 1.814, 3.225], [4.781, 0.917, 3.802], [4.812, 0.899, 0.68], [3.189, 1.832, 6.354], [3.184, 1.836, 8.313], [4.782, 0.921, 8.93], [4.812, 0.937, 5.706], [1.589, 4.596, 1.271], [1.587, 4.636, 3.169], [3.181, 3.681, 3.795], [3.179, 3.713, 0.695], [1.589, 4.599, 6.356], [1.588, 4.593, 8.307], [3.18, 3.676, 8.939], [3.183, 3.677, 5.742]]}}, "second_layer": {"material": "GaN", "cell": "four atoms", "unstrained_a_by_Vegards_law_A": 3.182, "mean_strain_in_plane_percent": 0.0, "strain_along_growth_axis_percent": -0.0, "mean_tensile_stress_in_plane_GPa": 0.0, "mean_bond_lengths_A": {"Ga–N": 1.947}, "band_gap_eV": {"HSE06": 3.224, "HSE06 with spin–orbit coupling": 3.223}, "HSE06_valleys_above_conduction_edge_eV": {"Γ": [-0.0], "U": [2.18, 2.18, 2.18], "K": [3.11], "M": [3.15, 3.15, 3.15]}, "r2SCAN_splitting_of_top_two_valence_bands_eV": 0.004, "structure_before_relaxing": {"cell_A": [[3.182, 0.0, 0.0], [-1.591, 2.756, 0.0], [0.0, 0.0, 5.181]], "symbols": ["Ga", "N", "Ga", "N"], "positions_A": [[0.0, 1.837, 1.295], [0.0, 1.837, 3.238], [1.591, 0.919, 3.886], [1.591, 0.919, 0.648]]}, "structure_after_relaxing": {"cell_A": [[3.182, 0.0, 0.0], [-1.591, 2.756, 0.0], [0.0, 0.0, 5.181]], "symbols": ["Ga", "N", "Ga", "N"], "positions_A": [[0.0, 1.837, 1.291], [0.0, 1.837, 3.243], [1.591, 0.919, 3.881], [1.591, 0.919, 0.652]]}}, "superlattice_before_relaxing": {"cell_A": [[6.364, 0.0, 0.0], [-3.182, 5.511, 0.0], [0.0, 0.0, 30.849]], "symbols": ["Al", "N", "Ga", "N", "Al", "N", "Ga", "N", "Al", "N", "Ga", "N", "Ga", "N", "Ga", "N", "Ga", "N", "Al", "N", "Ga", "N", "Ga", "N", "Al", "N", "Ga", "N", "Ga", "N", "Ga", "N", "Al", "N", "Ga", "N", "Al", "N", "Ga", "N", "Ga", "N", "Al", "N", "Al", "N", "Ga", "N", "Ga", "N", "Ga", "N", "Ga", "N", "Ga", "N", "Ga", "N", "Ga", "N", "Ga", "N", "Ga", "N", "Ga", "N", "Ga", "N", "Ga", "N", "Ga", "N", "Ga", "N", "Ga", "N", "Ga", "N", "Ga", "N", "Ga", "N", "Ga", "N", "Ga", "N", "Ga", "N", "Ga", "N", "Ga", "N", "Ga", "N", "Ga", "N"], "positions_A": [[-0.003, 1.836, 1.273], [-0.037, 1.817, 3.164], [1.582, 0.918, 3.806], [1.553, 0.902, 0.685], [-0.005, 1.835, 6.351], [-0.003, 1.839, 8.25], [1.581, 0.923, 8.928], [1.556, 0.937, 5.763], [-1.589, 4.593, 1.259], [-1.589, 4.595, 3.149], [-0.0, 3.672, 3.796], [0.002, 3.67, 0.707], [-1.587, 4.592, 6.366], [-1.588, 4.591, 8.317], [0.002, 3.665, 8.939], [0.001, 3.634, 5.753], [3.185, 1.833, 1.273], [3.216, 1.814, 3.225], [4.781, 0.917, 3.802], [4.812, 0.899, 0.68], [3.189, 1.832, 6.354], [3.184, 1.836, 8.313], [4.782, 0.921, 8.93], [4.812, 0.937, 5.706], [1.589, 4.596, 1.271], [1.587, 4.636, 3.169], [3.181, 3.681, 3.795], [3.179, 3.713, 0.695], [1.589, 4.599, 6.356], [1.588, 4.593, 8.307], [3.18, 3.676, 8.939], [3.183, 3.677, 5.742], [-0.003, 1.836, 11.477], [-0.037, 1.817, 13.369], [1.582, 0.918, 14.011], [1.553, 0.902, 10.889], [-1.589, 4.593, 11.464], [-1.589, 4.595, 13.353], [-0.0, 3.672, 14.0], [0.002, 3.67, 10.911], [3.185, 1.833, 11.477], [3.216, 1.814, 13.429], [4.781, 0.917, 14.006], [4.812, 0.899, 10.884], [1.589, 4.596, 11.475], [1.587, 4.636, 13.373], [3.181, 3.681, 13.999], [3.179, 3.713, 10.899], [0.0, 1.837, 16.597], [-0.0, 1.837, 18.549], [1.591, 0.919, 19.187], [1.591, 0.919, 15.958], [0.0, 1.837, 21.778], [-0.0, 1.837, 23.73], [1.591, 0.919, 24.368], [1.591, 0.919, 21.139], [0.0, 1.837, 26.958], [-0.0, 1.837, 28.91], [1.591, 0.919, 29.549], [1.591, 0.919, 26.32], [-1.591, 4.593, 16.597], [-1.591, 4.593, 18.549], [-0.0, 3.674, 19.187], [0.0, 3.674, 15.958], [-1.591, 4.593, 21.778], [-1.591, 4.593, 23.73], [-0.0, 3.674, 24.368], [0.0, 3.674, 21.139], [-1.591, 4.593, 26.958], [-1.591, 4.593, 28.91], [-0.0, 3.674, 29.549], [0.0, 3.674, 26.32], [3.182, 1.837, 16.597], [3.182, 1.837, 18.549], [4.773, 0.919, 19.187], [4.773, 0.919, 15.958], [3.182, 1.837, 21.778], [3.182, 1.837, 23.73], [4.773, 0.919, 24.368], [4.773, 0.919, 21.139], [3.182, 1.837, 26.958], [3.182, 1.837, 28.91], [4.773, 0.919, 29.549], [4.773, 0.919, 26.32], [1.591, 4.593, 16.597], [1.591, 4.593, 18.549], [3.182, 3.674, 19.187], [3.182, 3.674, 15.958], [1.591, 4.593, 21.778], [1.591, 4.593, 23.73], [3.182, 3.674, 24.368], [3.182, 3.674, 21.139], [1.591, 4.593, 26.958], [1.591, 4.593, 28.91], [3.182, 3.674, 29.549], [3.182, 3.674, 26.32]]}, "superlattice_after_relaxing": {"cell_A": [[6.364, 0.0, 0.0], [-3.182, 5.511, 0.0], [0.0, 0.0, 30.849]], "symbols": ["Al", "N", "Ga", "N", "Al", "N", "Ga", "N", "Al", "N", "Ga", "N", "Ga", "N", "Ga", "N", "Ga", "N", "Al", "N", "Ga", "N", "Ga", "N", "Al", "N", "Ga", "N", "Ga", "N", "Ga", "N", "Al", "N", "Ga", "N", "Al", "N", "Ga", "N", "Ga", "N", "Al", "N", "Al", "N", "Ga", "N", "Ga", "N", "Ga", "N", "Ga", "N", "Ga", "N", "Ga", "N", "Ga", "N", "Ga", "N", "Ga", "N", "Ga", "N", "Ga", "N", "Ga", "N", "Ga", "N", "Ga", "N", "Ga", "N", "Ga", "N", "Ga", "N", "Ga", "N", "Ga", "N", "Ga", "N", "Ga", "N", "Ga", "N", "Ga", "N", "Ga", "N", "Ga", "N"], "positions_A": [[-0.003, 1.836, 1.259], [-0.037, 1.816, 3.153], [1.581, 0.918, 3.8], [1.556, 0.9, 0.676], [-0.005, 1.835, 6.349], [-0.003, 1.839, 8.247], [1.581, 0.924, 8.93], [1.555, 0.938, 5.757], [-1.589, 4.592, 1.254], [-1.589, 4.594, 3.142], [0.0, 3.67, 3.791], [0.002, 3.673, 0.696], [-1.586, 4.593, 6.364], [-1.588, 4.592, 8.314], [0.002, 3.665, 8.939], [0.001, 3.634, 5.749], [3.186, 1.833, 1.269], [3.217, 1.815, 3.22], [4.782, 0.917, 3.798], [4.809, 0.896, 0.668], [3.19, 1.832, 6.353], [3.184, 1.836, 8.311], [4.782, 0.922, 8.933], [4.813, 0.938, 5.701], [1.589, 4.596, 1.264], [1.588, 4.636, 3.162], [3.181, 3.681, 3.793], [3.18, 3.714, 0.68], [1.589, 4.6, 6.355], [1.588, 4.595, 8.306], [3.18, 3.677, 8.938], [3.183, 3.677, 5.74], [-0.002, 1.838, 11.481], [-0.037, 1.818, 13.374], [1.584, 0.916, 14.011], [1.552, 0.903, 10.891], [-1.591, 4.593, 11.463], [-1.591, 4.594, 13.35], [-0.001, 3.676, 14.003], [0.002, 3.671, 10.911], [3.183, 1.836, 11.481], [3.216, 1.817, 13.429], [4.778, 0.916, 14.004], [4.811, 0.9, 10.887], [1.59, 4.596, 11.475], [1.589, 4.636, 13.371], [3.18, 3.683, 14.009], [3.179, 3.714, 10.896], [-0.008, 1.834, 16.584], [-0.003, 1.836, 18.542], [1.591, 0.92, 19.177], [1.588, 0.917, 15.961], [0.0, 1.837, 21.778], [0.0, 1.836, 23.736], [1.591, 0.918, 24.373], [1.591, 0.919, 21.137], [0.0, 1.838, 26.968], [0.001, 1.839, 28.925], [1.588, 0.917, 29.566], [1.592, 0.918, 26.333], [-1.591, 4.592, 16.593], [-1.591, 4.592, 18.547], [0.0, 3.674, 19.181], [-0.0, 3.675, 15.956], [-1.592, 4.593, 21.775], [-1.591, 4.593, 23.734], [-0.0, 3.674, 24.371], [0.0, 3.674, 21.139], [-1.59, 4.592, 26.971], [-1.589, 4.591, 28.929], [0.002, 3.673, 29.573], [-0.0, 3.674, 26.329], [3.19, 1.833, 16.578], [3.185, 1.835, 18.539], [4.772, 0.919, 19.185], [4.776, 0.917, 15.904], [3.181, 1.837, 21.778], [3.182, 1.837, 23.736], [4.773, 0.918, 24.373], [4.773, 0.918, 21.143], [3.182, 1.837, 26.974], [3.182, 1.837, 28.935], [4.776, 0.916, 29.562], [4.772, 0.918, 26.333], [1.59, 4.601, 16.585], [1.59, 4.596, 18.543], [3.181, 3.673, 19.178], [3.181, 3.677, 15.96], [1.591, 4.592, 21.778], [1.591, 4.592, 23.736], [3.182, 3.674, 24.373], [3.181, 3.674, 21.137], [1.59, 4.591, 26.968], [1.59, 4.59, 28.924], [3.181, 3.677, 29.568], [3.183, 3.673, 26.333]]}, "run_times": ["r²SCAN+rVV10 relaxation of a strained layer in VASP, 2 runs (4 to 32 atoms): 84 to 610 s each on 16 vCPUs (AMD EPYC, Intel Xeon).", "r²SCAN and HSE06 levels of a strained layer in VASP, 2 runs (4 to 32 atoms): 319 to 1,461 s each on 16 vCPUs (AMD EPYC).", "r²SCAN levels of a strained layer, without and with spin–orbit coupling, in VASP, 2 runs (4 to 32 atoms): 88 to 455 s each on 16 vCPUs (AMD EPYC).", "r²SCAN relaxation of the superlattice in VASP, 2 runs (96 atoms): 1,088 to 1,156 s each on 60 vCPUs (AMD EPYC)."]}